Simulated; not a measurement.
{"formula": "TiGeO4", "space_group": "I-4m2", "property": "Seebeck coefficient against doping and temperature", "of": {"carriers": "electrons"}, "method": {"name": "Boltzmann equation at a constant relaxation time, on HSE06's bands with spin–orbit coupling, as our own script fitted them to its levels and r²SCAN's", "program": "The DFT code and BoltzTraP2 26.3.1", "known_error": "In our only tests with gaps over 1 eV in r²SCAN, on three oxides and TiCoSb, whose gaps reach 2.2 eV, it fell short of all 14 measured coefficients, typically by a third."}, "notes": ["BoltzTraP2 interpolated the bands from 146 k-points that symmetry leaves distinct, and misses further points near the edges by about 1 meV.", "Each mass is that of one parabolic band with as many electrons and the same conductivity or Seebeck coefficient.", "While one sign of carrier conducts, the coefficient depends on how the relaxation time changes with energy, and not on its length. The second set of values has scattering in proportion to the density of states, which in doped crystals missed measurements by more, nearly always falling short, and sometimes had the wrong sign.", "The highest power factor is sought among the dopings of 10¹⁷ to 10²¹ per cm³ that give the coefficient the carriers' own sign, and leave the Fermi level within 0.5 eV of the gap.", "Doping only moves the Fermi level in the static crystal's bands, which is crude at 10²¹ per cm³. Phonon drag and polarons are left out, and whether the crystal can be so doped or so heated isn't calculated.", "The remaining notes are on the crystal's structure and ground state.", "The gap in r²SCAN is typically 20 to 30% too narrow, by our tests."], "caution": "Some of these results are doubtful; see the notes after them.", "structure": {"cell": {"a": 3.702, "c": 9.611}, "sites": [["Ti", "2a", 0, 0, 0], ["Ge", "2c", 0, 0.5, 0.25], ["O", "4e", 0, 0, 0.2089], ["O", "4f", 0, 0.5, 0.0539]], "relaxed_in": "r²SCAN", "starting_structure": "a calculated one from the Alexandria database"}, "values": {"net_doping_per_cm3": [1e+18, 1e+19, 1e+20, 1e+21], "seebeck_coefficient_microvolt_per_K": {"300 K": [-612, -414, -216, -46], "600 K": [-672, -474, -276, -88], "900 K": [-708, -510, -312, -120]}, "seebeck_coefficient_with_scattering_by_density_of_states_microvolt_per_K": {"300 K": [-602, -404, -209, -40], "600 K": [-664, -466, -268, -78], "900 K": [-696, -498, -300, -104]}, "seebeck_coefficient_by_axis_microvolt_per_K": {"a": {"300 K": [-612, -414, -216, -46], "600 K": [-672, -474, -276, -88], "900 K": [-708, -510, -311, -119]}, "c": {"300 K": [-497, -298, -92, -132], "600 K": [-596, -412, -232, -431], "900 K": [-1034, -842, -666, -526]}}, "conductivity_over_relaxation_time_1e18_per_ohm_m_s": {"300 K": [0.025, 0.25, 2.4, 23], "600 K": [0.024, 0.24, 2.3, 22], "900 K": [0.023, 0.23, 2.2, 21]}, "conductivity_over_relaxation_time_by_axis_1e18_per_ohm_m_s": {"a": {"300 K": [0.037, 0.37, 3.7, 34], "600 K": [0.035, 0.35, 3.5, 33], "900 K": [0.034, 0.34, 3.4, 31]}, "c": {"300 K": [2.7e-05, 0.00026, 0.0017, 0.0014], "600 K": [1e-05, 0.0001, 0.00086, 0.0057], "900 K": [1.8e-05, 0.00018, 0.0019, 0.036]}}, "fermi_level_above_the_conduction_band_bottom_eV": {"300 K": [-0.13, -0.07, 0.0, 0.15], "600 K": [-0.3, -0.18, -0.05, 0.15], "900 K": [-0.48, -0.3, -0.12, 0.13]}, "conductivity_mass_in_electron_masses": {"300 K": [1.1, 1.1, 1.2, 1.2], "600 K": [1.2, 1.2, 1.2, 1.3], "900 K": [1.2, 1.2, 1.3, 1.3]}, "seebeck_mass_in_electron_masses": {"300 K": [2.5, 2.5, 2.4, 1.6], "600 K": [2.0, 2.0, 1.9, 1.5], "900 K": [1.8, 1.8, 1.7, 1.5]}, "highest_power_factor_over_relaxation_time_1e10_W_per_m_K2_s": {"300 K": 12, "600 K": 23, "900 K": 33}, "doping_at_that_power_factor_per_cm3": {"300 K": 2e+20, "600 K": 3e+20, "900 K": 5e+20}, "seebeck_coefficient_at_that_power_factor_microvolt_per_K": {"300 K": -168, "600 K": -171, "900 K": -171}, "gap_of_these_bands_eV": 4.03}, "ground_state": {"method": "r²SCAN", "program": "dft", "energy_above_hull_meV_per_atom": 57, "magnetic_order": "none"}, "notes_on_the_results": {"notes": ["The bands are r²SCAN's, corrected by a fit to HSE06's own levels at 60 k-points. Near the edges the fit misses a point that is left out of it by about 2 meV, on average.", "The bands have a gap of 4.03 eV, against a gap of 2.82 eV in r²SCAN with spin–orbit coupling.", "Within 0.3 eV of their bottom, the conduction bands have minima at Γ (one valley).", "The values without an axis are for grains of all orientations side by side. It can conduct under 5% as well along c as it does at best, so the coefficient there is of little use."]}, "run_times": {"this_property": ["r²SCAN+SOC single point with band energies, 5 runs (6 atoms, 147 k-points): from 7 s (bands at 8 k-points) to 16 s (bands at 65 k-points) on 4 vCPUs (Intel Xeon), summing to 53 s.", "r²SCAN+SOC single point with band energies (6 atoms, 147 k-points, bands at 113 k-points): 10 s on 16 vCPUs (Intel Xeon).", "Gaussian-process model of a hybrid's correction to the bands, 3 runs: 1 to 2 s each on 4 vCPUs (Intel Xeon), summing to 4 s.", "HSE06+SOC single point with band energies, 2 runs (6 atoms, 75 k-points, light settings): 51 s (bands at 28 k-points) and 61 s (bands at 20 k-points) on 16 vCPUs (Intel Xeon).", "BoltzTraP2, band interpolation and Boltzmann transport (6 atoms, 12 bands, 146 irreducible k-points): 12 s on 4 vCPUs (Intel Xeon).", "BoltzTraP2, band interpolation and search for valleys (6 atoms, 12 bands, 146 irreducible k-points): 5 s on 4 vCPUs (Intel Xeon).", "Together these used 37 vCPU-minutes."]}}